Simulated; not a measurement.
{"fragment": "NH2NH", "formula": "H3N2", "covered_by": "PhEt*, 2 in the cell, or 1.3 a nm²", "abbreviations": {"PhEt": "ethylbenzene, C8H10"}, "face": "Ru(0001)", "about": "Part of a network of reactions for the thermal atomic layer deposition of Ru on itself. The slab was cut from the crystal at rev-vdW-DF2's lattice (a = 2.711, c = 4.276 Å), and is 6.4 Å thick, with its lowest 50% of atoms held. In rev-vdW-DF2's tests of this slab with Cl, CO and an adatom, a finer k-mesh than the energies' moved an energy of adsorption by up to 0.01 eV (0.5%), a wider cell (where the site was the same) by 0.01 eV (0.6%), and more held layers by 0.07 eV (3.3%), where the percentages are of those energies' mean size.", "method": "Plane-wave PAW DFT in our DFT code. rev-vdW-DF2 made the structures and vibrations, from starts that learned potentials proposed, and r²SCAN+rVV10, optB88-vdW and RPBE are single points on those structures. optB88-vdW is close kin to rev-vdW-DF2, so their agreement shows little. RPBE has no dispersion, so it binds large fragments too weakly, to the slab and to each other. A star marks what is adsorbed. Energies are electronic, with no zero-point energy unless they say so. PET-MAD ran with D3 dispersion. The slab is Ru100, with its lowest 50 atoms held, in a cell of 1.59 nm² by 25 Å, with a dipole correction. Its k-mesh is 2×2 shifted for structures and 3×3 shifted for energies, which are extrapolated from a Gaussian smearing of 0.2 eV. Each energy had a search for lower electronic states. rev-vdW-DF2's also tested for a magnet, and the other methods have spin only where it found one. In a bond or a structure the slab's atoms are marked (s) and the layer's (l), and z is from the slab's highest atom under the layer alone. Atoms count as bonded within 1.22 times the sum of their covalent radii plus 0.1 Å, and hollows of different stacking aren't told apart. Wavenumbers are with the slab held still, so by the reduced mass the stretch of a bond to one of its atoms is too low, by up to about half where that atom is much the lighter. The layer is held still too, so the stretch of a heavy atom's bond to one of its light atoms can be several times too low. The layer's copies are spectators, and whatever the equation names is added to them. Every structure has that same count, which stay whole on the slab but are arranged anew, and its energy is taken against the layer alone, as its own search arranged it, which needn't be the lowest way. What is added can squeeze the spectators into the rest of a small cell, which can cost more than on a wide face at this coverage. Only a metal atom that is added, bare or in a complex, may bond to spectators, and not if one of its ligands is their like. Any other bond to one counts as another species, and so as another step. Whether such a layer would form, or last at a process's temperature, isn't tested here.", "the_layer_alone_in_rev-vdW-DF2": {"copies_by_their_bonds": {"C to 1 Ru (×5)": 2}}, "known_errors": ["Against 9 binding energies of H, O and small molecules on Ru, Rh and Ir, derived from measurements, the mean absolute error was 0.33 eV (29% of the mean size) in rev-vdW-DF2, 0.49 (43%) in r²SCAN+rVV10, 0.33 (29%) in optB88-vdW and 0.29 (25%) in RPBE. In rev-vdW-DF2, all of them were too strong. RPBE's error is mostly that of NH₃ and two alkanes, which it binds too weakly or not at all. In rev-vdW-DF2, 7 differences between them of over 0.2 eV (0.61 on average) were 25% off, and 100% had the right sign. So rev-vdW-DF2 missed our pass mark (0.2 eV and 25%, with differences under 50% off and 85% right in sign). Trends between faces are barely tested. No measured case had a halogen, a precursor or a large ligand, or was on Mo or a compound.", "That check is of clean faces. Among spectators only two values were checked, water's binding among O on Ru and CO's barrier to burning among O on Rh (with 0.44 of a layer, against the measured 0.5), and the mean absolute error was 0.18 eV (20% of the mean size) in rev-vdW-DF2, 0.33 (37%) in r²SCAN+rVV10, 0.18 (21%) in optB88-vdW and 0.27 (30%) in RPBE. These are too few for a pass.", "A lower arrangement may exist. A fragment that is no step's reactant has seldom had such a start.", "Of 161 random states and tops on covered faces, a search twice as long from another seed found one lower by over 0.1 eV for 29 (18%), by 1.12 eV at most, and only a higher one for 25. It found one for 1 of the 2 that had none.", "In 14 random cases with no spin in the narrower cells, VASP's r²SCAN+rVV10 gave the saddles' heights over their two ends within 0.008 eV of this program's on average (1.0% of their mean size), and 0.04 eV at worst."], "search": "The learned potential PET-MAD relaxed 73 starts, and then 32 changes to the lowest. Some were set aside, as it bonded to a spectator (1 start). Another learned potential relaxed the lowest again. DFT relaxed 4 of the proposed structures.", "reaction": "2 NH3(g) → NH2NH* + 1.5 H2(g)", "its_energy_eV": {"covered": {"rev-vdW-DF2": 0.37, "r²SCAN+rVV10": 0.42, "optB88-vdW": 0.39, "RPBE": 1.43, "range": "1.06 eV, 162% of their mean size (0.05 eV without RPBE)", "signs": "agree"}, "clean": {"rev-vdW-DF2": 0.04, "r²SCAN+rVV10": 0.05, "optB88-vdW": 0.08, "RPBE": 1.09}}, "rise_from_the_clean_face_eV": {"rev-vdW-DF2": 0.33, "r²SCAN+rVV10": 0.37, "optB88-vdW": 0.31, "RPBE": 0.34, "range": "0.06 eV, 18% of their mean size (0.06 eV without RPBE)", "signs": "agree"}, "in_rev-vdW-DF2": {"bonded": "N to 2 Ru; N to 1 Ru", "bonded_on_the_clean_face": "N to 2 Ru; N to 1 Ru", "bonds_to_the_slab_Å": {"N1–Ru(s)": [2.11, 2.12], "N3–Ru(s)": [2.17]}, "own_bonds_Å": {"N1–H2": 1.03, "N1–N3": 1.45, "N3–H4": 1.03, "N3–H5": 1.03}, "bader_charge_e": -0.31, "bader_charges_e": {"N1": -0.71, "H2": 0.35, "N3": -0.69, "H4": 0.36, "H5": 0.37}, "work_function_eV": {"the_layer_alone": 3.92, "with_it": 3.51}, "wavenumbers_cm-1": "190 228 342 378 471 595 678 871 1013 1187 1279 1532 3243 3304 3344", "to_the_nearest_spectators_Å": ["H4–H(l) 3.50", "H5–H(l) 3.64"], "structure_Å": "N1 0.00 0.00 1.60; H2 0.01 -0.62 2.43; N3 0.01 1.40 1.99; H4 -0.83 1.64 2.53; H5 0.87 1.64 2.51; Ru(s) -1.36 -0.23 0.00; Ru(s) 1.33 -0.25 -0.02; Ru(s) -0.03 2.16 -0.04; H(l) -3.40 4.02 2.53; H(l) 1.33 5.24 2.37"}, "notes": ["Some of the clean face's values are from a cell of another width."], "run_times": ["a search for a fragment's layers with the learned potential PET-MAD (208 atoms): 3,954 s on 16 vCPUs (AMD EPYC).", "anneals by molecular dynamics, and relaxations with a learned potential, and not DFT (136 atoms): 114 s on one shared H100.", "relaxations with a learned potential, and not DFT, 2 runs (136 to 141 atoms): 2 s each on one shared H100.", "rev-vdW-DF2 relaxation of a slab in our DFT code, 8 runs (136 to 141 atoms): 252 to 1,393 s each on 16 vCPUs (AMD EPYC, Intel Xeon).", "rev-vdW-DF2 single point on a slab in our DFT code, with a search for lower electronic states, 3 runs (136 to 141 atoms): 80 to 1,703 s each on 16 vCPUs (AMD EPYC, Intel Xeon).", "a search for a fragment's poses with the learned potential PET-MAD (105 atoms): 155 s on 16 vCPUs (AMD EPYC).", "a search for a fragment's poses among spectators with the learned potential PET-MAD (141 atoms): 587 s on 16 vCPUs (Intel Xeon).", "r²SCAN+rVV10 single point on a slab in our DFT code, with a search for lower electronic states, 2 runs (136 to 141 atoms): 437 to 1,177 s each on 16 vCPUs (AMD EPYC, Intel Xeon).", "optB88-vdW single point on a slab in our DFT code, with a search for lower electronic states, 2 runs (136 to 141 atoms): 120 to 126 s each on 16 vCPUs (AMD EPYC).", "RPBE single point on a slab in our DFT code, with a search for lower electronic states, 2 runs (136 to 141 atoms): 109 to 188 s each on 16 vCPUs (AMD EPYC, Intel Xeon).", "rev-vdW-DF2 force constants of an adsorbate by finite differences in our DFT code (141 atoms): 1,907 s on 16 vCPUs (Intel Xeon)."]}